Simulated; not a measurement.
{"formula": "SrGeF6", "space_group": "R-3", "property": "lattice thermal conductivity", "of": {"temperature_K": 600}, "method": {"name": "the phonons' Boltzmann equation by relaxation times, with three-phonon and isotope scattering, and wave-like tunnelling between branches, on forces from r²SCAN", "program": "The DFT code and phono3py 4.13, with our own scripts for the force constants", "known_error": "In our tests near 300 K, some in PBEsol, crystals that were too anharmonic for this method or had imaginary modes came out at 0.3 to 4 times the measured value."}, "notes": ["The crystal is taken as perfectly ordered, and any mixing of its elements on one kind of site, as in a solid solution, would usually lower the conductivity, and greatly if their masses differ widely.", "Wavevectors q are in the reciprocal axes of the conventional cell.", "The remaining notes are on the crystal's structure and ground state.", "The gap of a halide in r²SCAN is typically 25 to 35% too narrow, by our tests."], "caution": "Some of these results are doubtful; see the notes after them.", "values": {"conductivity_W_per_m_K": null}, "structure": {"cell": {"a": 5.307, "c": 14.743}, "sites": [["Sr", "3a", 0, 0, 0], ["Ge", "3b", 0, 0, 0.5], ["F", "18f", -0.0139, 0.2689, 0.571]], "relaxed_in": "r²SCAN", "starting_structure": "a calculated one, made by putting other elements into a structure from the Materials Project or the Crystallography Open Database and relaxing it with the learned potential PET-OMat"}, "ground_state": {"method": "r²SCAN", "program": "dft", "energy_above_hull_meV_per_atom": 23, "magnetic_order": "none"}, "notes_on_the_results": {"notes": ["The conductivity isn't settled, since the fitted force constants give imaginary phonons, among them one of 12i cm⁻¹ at q = (5/11, 2/11, 0) (in the Brillouin zone of R-3), with 70% of its kinetic energy on F and 26% on Sr, so the crystal may be unstable at 0 K in this method, though the error from the fit or the k-points can be as large in a soft mode.", "With the imaginary modes simply left out, phono3py gives 1.4 W/(m K) at 600 K, as a mean over directions. That is by relaxation times and tunnelling, and without four-phonon scattering. It may be far off, and counts as no value. In our test in DFT, five real crystals with modes of up to 110i cm⁻¹ came out at 0.3 to 1.9 times their measured conductivities.", "In its harmonic spectrum, by frozen waves, a mode at Γ or on the zone's boundary is too soft, beside the calculation's noise, to be sure of its frequency or that it's real.", "The remaining notes are on the crystal's structure and ground state.", "The crystal lies 23 meV per atom above another structure of this formula, one built by analogy with a form of BaGeF₆, in space group R-3m."]}, "run_times": {"this_property": ["Drawing of randomly displaced supercells: 2 s on 4 vCPUs (AMD EPYC).", "r²SCAN single point, 172 runs: from 7 s (24 atoms, 9 k-points) to 26 s (40 atoms, 9 k-points) on 4 vCPUs (AMD EPYC), summing to 44 min.", "r²SCAN single point, 2 runs (40 atoms, 12 k-points): 9 to 12 s each on 16 vCPUs (AMD EPYC).", "r²SCAN DFPT permittivity and Born charges with their ground state (8 atoms, 98 k-points, further k-points of its own for the field's response): 7 s on 16 vCPUs (AMD EPYC).", "phono3py, harmonic phonons, after a fit of force constants to given forces (8 atoms, 1,089 q-points): 43 s on 16 vCPUs (AMD EPYC).", "phono3py, phonon Boltzmann transport by relaxation times with three-phonon scattering, after a fit of force constants to given forces (8 atoms, 1,089 q-points): 2.7 min on 16 vCPUs (AMD EPYC).", "Together these used 4.0 vCPU-hours."]}}